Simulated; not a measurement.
{"formula": "C8H12O2", "space_group": "P2_1/c", "property": "orbital make-up of the electronic states", "method": {"name": "r²SCAN+rVV10, with Löwdin's projections of the states", "program": "our DFT code", "known_error": "In our tests on 61 crystals, our DFT code and VASP agreed within 0.05 eV on a centre and 1 point on a share nine times in ten, but another choice of orbitals often changes a share by 10 to 60% of itself, and typically moves a centre by 0.1 eV, or by 0.3 for an early metal's d and 0.7 for a metal's p."}, "notes": ["Our DFT code projects the states on free atoms' orbitals, made orthogonal by Löwdin's method, and our own script averages over energy, so counts and shares are approximate.", "A shell's centre is the mean energy of the middle 80% of its filled states, over all its element's atoms, and its marks are the means around their 10% and 90% points. Its count includes its share of the bonds, so a formally empty shell has one too.", "What a shell has below the lowest energy that is counted, as in the 2s bands of N, O and F, is left out, so its count can be short.", "Energies are from the valence-band top, and states are counted down to −12 eV. A shell may have gaps between its marks, so its centre is a mean and needn't be a level. Weight in a distant band can pull a mark far out, and the centre too.", "The shares of the highest filled and the lowest empty state are means over any states that are degenerate with them. Those within 0.3 eV can differ, since a flatter band nearby can outweigh that state.", "The rest of the states lies in shells that aren't named, such as most elements' outer s, or in no orbital, as between the atoms.", "The remaining notes are on the crystal's structure and ground state.", "In a crystal of molecules, the gap in r²SCAN+rVV10 was typically 35 to 45% narrower than by G₀W₀ in our tests."], "caution": "The crystal's structure or ground state is in some doubt; see the notes after the results.", "values": {"filled_shells": {"C 2p": {"electrons_per_atom": 2.8, "centre_eV": -4.84, "lower_mark_eV": -8.9, "upper_mark_eV": -2.1}, "H 1s": {"electrons_per_atom": 0.7, "centre_eV": -5.24, "lower_mark_eV": -9.5, "upper_mark_eV": -2.4}, "O 2p": {"electrons_per_atom": 4.4, "centre_eV": -3.55, "lower_mark_eV": -8.3, "upper_mark_eV": -0.4}}, "shares_within_0.3_eV_of_the_valence_band_top_percent": {"O 2p": 67, "C 2p": 25, "H 1s": 4, "the rest": 4}, "shares_within_0.3_eV_of_the_conduction_band_bottom_percent": {"H 1s": 44, "C 2p": 21, "O 2p": 2, "the rest": 32}, "shares_of_the_highest_filled_state_percent": {"O 2p": 69, "C 2p": 24, "H 1s": 3, "the rest": 4}, "shares_of_the_lowest_empty_state_percent": {"H 1s": 44, "C 2p": 21, "O 2p": 3, "the rest": 32}}, "structure": {"cell": {"a": 5.768, "b": 6.407, "c": 9.301, "beta": 110.36}, "sites": [["C", "4e", 0.0012, 0.1817, 0.4253], ["C", "4e", 0.1751, 0.2161, 0.0723], ["C", "4e", 0.2277, 0.5867, 0.0516], ["C", "4e", 0.3295, 0.0969, 0.6616], ["H", "4e", 0.0497, 0.7197, 0.6767], ["H", "4e", 0.0761, 0.1365, 0.1369], ["H", "4e", 0.2928, 0.1016, 0.0439], ["H", "4e", 0.3651, 0.7048, 0.0536], ["H", "4e", 0.3043, 0.0725, 0.7715], ["H", "4e", 0.5261, 0.1161, 0.6822], ["O", "4e", 0.1484, 0.4888, 0.9028]], "relaxed_in": "r²SCAN+rVV10", "starting_structure": "a measured one from the Crystallography Open Database"}, "ground_state": {"method": "r²SCAN+rVV10", "program": "our DFT code", "energy_above_hull_meV_per_atom": 167, "magnetic_order": "none"}, "notes_on_the_results": {"notes": ["The remaining notes are on the crystal's structure and ground state.", "Its volume ends 9% smaller and its cell's a ends 6% shorter than in the measured structure from which it began. The calculation leaves out thermal and zero-point expansion."]}, "run_times": {"this_property": ["Our DFT code, r²SCAN+rVV10 single point with density of states (44 atoms, 60 k-points, 630-point k-mesh for the density of states): 53 s on 16 vCPUs (Intel Xeon)."]}}